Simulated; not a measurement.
{"formula": "Sc3GaO", "space_group": "C2/m", "property": "Bader charges", "method": {"name": "r²SCAN, with Bader's analysis of the density", "program": "our DFT code", "known_error": "In our tests on over 100 crystals, our DFT code's and VASP's mean charges of an element differed by 0.01 e in the median, and by about 0.3 e at most, in perchlorates, where our DFT code's match a calculation with all the electrons."}, "notes": ["Sites are numbered by element in the order of the structure's list, and are given only where an element's atoms differ by 0.05 e or more.", "A Bader charge is not an oxidation state: in a salt it's usually smaller, and in an alloy it also counts how the atoms share the space.", "Our own script averages the atoms' charges, and gives any maximum of the density on a bond between two like atoms of a non-metal or metalloid to those atoms.", "Electrons between the atoms, as in an electride, count as an atom's unless the density has a maximum there."], "structure": {"cell": {"a": 11.411, "b": 4.535, "c": 7.345, "beta": 109.18}, "sites": [["Sc", "2a", 0, 0, 0], ["Sc", "2c", 0, 0, 0.5], ["Sc", "4i", 0.2754, 0, 0.3813], ["Sc", "4i", 0.3088, 0, 0.9223], ["Ga", "4i", 0.4835, 0, 0.7261], ["O", "4i", 0.1937, 0, 0.0862]], "relaxed_in": "r²SCAN", "starting_structure": "a calculated one from the Alexandria database"}, "values": {"mean_charges_e": {"Sc": 1.3, "Ga": -2.16, "O": -1.52}, "charges_of_unlike_sites_e": {"Sc1": 1.56, "Sc2": 1.32, "Sc3": 1.04, "Sc4": 1.42}, "mean_basin_volumes_Å3": {"Sc": 14.0, "Ga": 33.2, "O": 12.7}, "electrons_outside_the_atoms_per_formula_unit": 0.23}, "ground_state": {"method": "r²SCAN", "program": "our DFT code", "energy_above_hull_meV_per_atom": 85, "magnetic_order": "none"}, "notes_on_the_results": {"notes": ["The density has maxima away from the nuclei, whose 0.23 electrons per formula unit belong to no atom.", "The basins leave out 2% of the cell, where the density is under 0.001 electrons per bohr³ or belongs to no atom.", "The remaining notes are on the crystal's structure and ground state.", "The crystal lies 85 meV per atom above another structure of this formula, one from OQMD in space group Pm-3m."]}, "run_times": {"this_property": ["Our DFT code, r²SCAN single point with Bader charges (10 atoms, 525 k-points): 12 s on 16 vCPUs (AMD EPYC)."]}}